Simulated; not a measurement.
{"formula": "CoN", "space_group": "F-43m", "property": "shifts of the vibrations at Γ with pressure", "method": {"name": "harmonic modes at Γ, from force constants by displacements in r²SCAN, in cells with 2% less and more volume, with the shape and atoms relaxed, in the same magnetic order", "program": "The DFT code, with our own scripts for the modes and their slopes", "known_error": "In our only test on a metal, Sb, the slope was nearly twice the measured one, while in 14 insulators without moments, half of 62 measured slopes, all under 10 cm⁻¹ per GPa, were met within 0.4."}, "notes": ["A Grüneisen parameter is −d ln ν/d ln V, and a slope is that times the frequency over the bulk modulus, both at zero pressure and 0 K.", "The magnetic order lowers the symmetry, and so splits some lines. Their means are given.", "In our tests, two codes' Grüneisen parameters differed by up to 0.15 for lines above 170 cm⁻¹, and mostly by up to 0.4 for those from 90 to 150, and none under 90 was compared.", "The k-points can move a metal's low modes far: in our tests a denser mesh raised one by half in one metal, and made a large imaginary one real in another.", "The remaining notes are on the crystal's structure and ground state.", "r²SCAN can give a metal moments that are too large, or that the real one lacks, and can choose the wrong order.", "r²SCAN puts the magnetic metals Cr, Fe and Co too low in energy beside many of their compounds, so this crystal's energy above the hull may be too high."], "caution": "Some of these results are doubtful; see the notes after them.", "values": {"highest_mode_slope_cm-1_per_GPa": 6.3, "highest_mode_gruneisen_parameter": 2.03, "least_gruneisen_parameter_of_modes_from_50_cm-1": 2.03, "modes": [{"frequency_cm-1": 609, "symmetry": "T2", "allowed_in": "Raman and infrared", "gruneisen_parameter": 2.03, "slope_cm-1_per_GPa": 6.3, "kinetic_energy_and_motion": "N 81%, Co 19%"}], "bulk_modulus_GPa": 197}, "structure": {"cell": {"a": 4.252}, "sites": [["Co", "4a", 0, 0, 0], ["N", "4c", 0.25, 0.25, 0.25]], "relaxed_in": "r²SCAN", "starting_structure": "a calculated one from the Materials Project"}, "ground_state": {"method": "r²SCAN", "program": "dft", "energy_above_hull_meV_per_atom": 119, "magnetic_order": "antiferromagnetic"}, "notes_on_the_results": {"notes": ["If it's really a metal, free electrons largely hide the infrared lines.", "A separate calculation of its harmonic spectrum, by frozen waves, found no imaginary mode at its own wavevectors.", "The remaining notes are on the crystal's structure and ground state.", "In its magnetic order, a distortion strains the crystal by up to 1.9%, which is averaged out in the structure that is given."]}, "run_times": {"this_property": ["r²SCAN relaxation in a fixed cell, 5 runs (4 atoms, 5,324 k-points, spin-polarised, 1 step): 10 to 14 s each on 16 vCPUs (AMD EPYC), summing to 55 s.", "r²SCAN finite-difference Γ-point phonons with their ground state, 3 runs (4 atoms, 5,120 k-points, spin-polarised): 3.8 to 4.0 min each on 16 vCPUs (AMD EPYC), summing to 12 min.", "Together these used 3.4 vCPU-hours."]}}